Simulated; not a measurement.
{"formula": "MgAlF5", "space_group": "Immm", "property": "surface energy and band edges", "of": {"face": "(1 0 1)", "termination": "half a plane of AlF2, with F at 0.77 Å beneath it as cut"}, "method": {"name": "r²SCAN on a slab, with HSE06 for the band edges that are marked so", "program": "dft", "known_error": "In our tests on ten faces, ionisation energies were on average 0.4 eV off in HSE06 and 0.8 in r²SCAN, and up to 1.1 and 1.7 too low (MgO), and seven faces' affinities 0.3 and 0.4 eV off on average, and up to 0.9 and 1.2; the surface energy is untested."}, "notes": ["The band edges are the crystal's own, and leave out the face's states in the gap.", "The cut leaves half of one plane on each side, and a face that ends in a whole plane can have very different values.", "The cut breaks 8.0 Al–F (1.76 to 1.78 Å) and 8.0 Mg–F (2.15 Å) bonds per nm², for the two new faces together.", "The slab is bare and stoichiometric. A learned potential (PET-OMat) chose its cut and starting positions, from which r²SCAN relaxed it, with its middle held. A reconstruction may have been missed.", "The remaining notes are on the crystal's structure and ground state.", "The gap of a halide in r²SCAN is typically 25 to 35% too narrow, by our tests."], "caution": "Some of these results are doubtful; see the notes after them.", "structure": {"cell": {"a": 3.515, "b": 6.126, "c": 7.347}, "sites": [["Mg", "2a", 0, 0, 0], ["Al", "2c", 0.5, 0.5, 0], ["F", "2d", 0.5, 0, 0.5], ["F", "4h", 0, 0.2979, 0.5], ["F", "4i", 0, 0, 0.2575]], "relaxed_in": "r²SCAN", "starting_structure": "a calculated one, made by putting other elements into a structure from the Materials Project or the Crystallography Open Database and relaxing it with the learned potential PET-OMat", "slab": {"atoms": 84, "thickness_A": 19.0, "surface_cell": {"a": 5.1, "b": 10.05, "gamma": 103.0}}}, "values": {"surface_energy_J_per_m2": 0.75, "ionisation_energy_eV": 9.69, "electron_affinity_eV": 1.77, "ionisation_energy_hse06_eV": 10.84, "electron_affinity_hse06_eV": 1.49, "gap_at_face_eV": 7.51, "empty_surface_states_below_conduction_bottom_eV": 0.4, "tensile_surface_stress_averaged_over_directions_N_per_m": 0.7, "outer_atoms_move_out_from_slab_middle_A": {"Al": -0.29, "F": {"least": 0.08, "greatest": 0.97}}}, "ground_state": {"method": "r²SCAN", "program": "dft", "energy_above_hull_meV_per_atom": 46, "magnetic_order": "none"}, "notes_on_the_results": {"notes": ["Relaxing forms new Mg–F bonds of 1.95 Å in place of severed ones.", "It moves F atoms by up to 2.3 Å, so the values are of a face that has rearranged, and may no longer end as it was cut.", "The surface energy isn't converged with thickness: a thinner slab gives 0.88 J/m².", "The gap at the face isn't converged with thickness: a thinner slab's is at most 7.13 eV.", "The gap is wider than any in our tests, so the band edges may be off by more than in those.", "The surface stress isn't converged with thickness: a thinner slab gives 0.9 N/m.", "The remaining notes are on the crystal's structure and ground state.", "Another structure of this formula, one built by analogy in space group C2/c, lies 9 meV per atom below the crystal."]}, "run_times": {"this_property": ["The learned potential PET-OMat, first guess at the structure, which DFT may not use (7 atoms): 8 s on 4 vCPUs (AMD EPYC).", "The learned potential PET-OMat, screening and relaxations of candidate slabs, 3 runs (at most 128 atoms): from 1.7 min (1 face) to 10 min (13 faces) on 16 vCPUs (AMD EPYC), summing to 14 min.", "r²SCAN relaxation in a fixed cell, 6 runs (cell with vacuum): from 11 s (28 atoms, 15 k-points, 10 steps) to 42 s (56 atoms, 8 k-points, 7 steps) on 16 vCPUs, summing to 3.1 min.", "r²SCAN single point, 5 runs: from 9 s (7 atoms, 144 k-points) to 43 s (28 atoms, 18 k-points, cell with vacuum) on 4 vCPUs (Intel Xeon), summing to 1.8 min.", "r²SCAN single point, 7 runs (cell with vacuum): from 8 s (56 atoms, 6 k-points) to 24 s (84 atoms, 8 k-points) on 16 vCPUs, summing to 97 s.", "r²SCAN single point with band energies, 3 runs (cell with vacuum): from 41 s to 44 s (both of those: 84 atoms, 8 k-points, bands at 22 k-points) on 16 vCPUs, summing to 2.1 min.", "r²SCAN single point with band energies, 2 runs (7 atoms, bands at 1 k-point): 7 s (81 k-points) and 7 s (108 k-points) on 4 vCPUs (Intel Xeon).", "HSE06 single point with band energies (7 atoms, 81 k-points, bands at 1 k-point): 7 s on 16 vCPUs (Intel Xeon).", "HSE06 single point, 3 runs (cell with vacuum): from 48 s (28 atoms, 8 k-points) to 1.9 min (56 atoms, 6 k-points) on 16 vCPUs, summing to 3.5 min.", "Together these used 6.7 vCPU-hours.", "These runs were for 3 cuts of its faces together."]}}